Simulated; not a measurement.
{"formula": "C6H8FNO2", "space_group": "P2_12_12_1", "property": "orbital make-up of the electronic states", "method": {"name": "r²SCAN+rVV10, with Löwdin's projections of the states", "program": "our DFT code", "known_error": "In our tests on 61 crystals, our DFT code and VASP agreed within 0.05 eV on a centre and 1 point on a share nine times in ten, but another choice of orbitals often changes a share by 10 to 60% of itself, and typically moves a centre by 0.1 eV, or by 0.3 for an early metal's d and 0.7 for a metal's p."}, "notes": ["Our DFT code projects the states on free atoms' orbitals, made orthogonal by Löwdin's method, and our own script averages over energy, so counts and shares are approximate.", "A shell's centre is the mean energy of the middle 80% of its filled states, over all its element's atoms, and its marks are the means around their 10% and 90% points. Its count includes its share of the bonds, so a formally empty shell has one too.", "Energies are from the valence-band top, and states are counted down to −12 eV. A shell may have gaps between its marks, so its centre is a mean and needn't be a level. Weight in a distant band can pull a mark far out, and the centre too.", "The shares of the highest filled and the lowest empty state are means over any states that are degenerate with them. Those within 0.3 eV can differ, since a flatter band nearby can outweigh that state.", "The rest of the states lies in shells that aren't named, such as most elements' outer s, or in no orbital, as between the atoms.", "The remaining notes are on the crystal's structure and ground state.", "In a crystal of molecules, the gap in r²SCAN+rVV10 was typically 35 to 45% narrower than by G₀W₀ in our tests."], "caution": "Some of these results are doubtful; see the notes after them.", "structure": {"cell": {"a": 6.756, "b": 9.043, "c": 9.182}, "sites": [["C", "4a", 0.0227, 0.1329, 0.235], ["C", "4a", 0.0731, 0.3945, 0.6754], ["C", "4a", 0.0856, 0.4089, 0.8362], ["C", "4a", 0.1132, 0.7533, 0.2043], ["C", "4a", 0.2307, 0.3052, 0.5999], ["C", "4a", 0.2449, 0.6742, 0.4102], ["H", "4a", 0.029, 0.0352, 0.3043], ["H", "4a", 0.0495, 0.9194, 0.6006], ["H", "4a", 0.0258, 0.6058, 0.7375], ["H", "4a", 0.0703, 0.895, 0.8779], ["H", "4a", 0.0326, 0.8443, 0.1541], ["H", "4a", 0.1716, 0.176, 0.2174], ["H", "4a", 0.2033, 0.6349, 0.0089], ["H", "4a", 0.2206, 0.3, 0.0232], ["O", "4a", 0.0628, 0.5975, 0.4043], ["O", "4a", 0.2096, 0.8083, 0.3331], ["N", "4a", 0.1409, 0.5331, 0.7413], ["F", "4a", 0.1374, 0.179, 0.5392]], "relaxed_in": "r²SCAN+rVV10", "starting_structure": "a measured one from the Crystallography Open Database"}, "values": {"filled_shells": {"C 2p": {"electrons_per_atom": 2.6, "centre_eV": -5.34, "lower_mark_eV": -9.7, "upper_mark_eV": -1.7}, "H 1s": {"electrons_per_atom": 0.7, "centre_eV": -5.73, "lower_mark_eV": -10.4, "upper_mark_eV": -1.8}, "O 2p": {"electrons_per_atom": 4.5, "centre_eV": -3.61, "lower_mark_eV": -8.6, "upper_mark_eV": -0.6}, "N 2p": {"electrons_per_atom": 3.8, "centre_eV": -3.39, "lower_mark_eV": -8.8, "upper_mark_eV": -0.3}, "F 2p": {"electrons_per_atom": 5.3, "centre_eV": -4.82, "lower_mark_eV": -7.8, "upper_mark_eV": -2.5}}, "shares_within_0.3_eV_of_the_valence_band_top_percent": {"O 2p": 30, "N 2p": 29, "C 2p": 26, "H 1s": 8, "the rest": 7}, "shares_within_0.3_eV_of_the_conduction_band_bottom_percent": {"C 2p": 33, "H 1s": 28, "F 2p": 4, "O 2p": 3, "N 2p": 3, "the rest": 30}, "shares_of_the_highest_filled_state_percent": {"N 2p": 30, "O 2p": 30, "C 2p": 26, "H 1s": 7, "the rest": 7}, "shares_of_the_lowest_empty_state_percent": {"C 2p": 34, "H 1s": 28, "F 2p": 4, "O 2p": 3, "N 2p": 2, "the rest": 30}}, "ground_state": {"method": "r²SCAN+rVV10", "program": "our DFT code", "energy_above_hull_meV_per_atom": 364, "magnetic_order": "none"}, "notes_on_the_results": {"notes": ["What a shell has below the lowest energy that is counted, as in the 2s bands of N, O and F, is left out, so its count can be short. That limit may run through a band here, so the marks and centres of H 1s may depend on it.", "The remaining notes are on the crystal's structure and ground state.", "Its volume ends 6% smaller than in the measured structure from which it began. The calculation leaves out thermal and zero-point expansion.", "Another structure of this formula, a measured one (COD 4025406) in space group P2_12_12_1 too but with its atoms arranged differently, lies 6 meV per atom below the crystal."]}, "run_times": {"this_property": ["Our DFT code, r²SCAN+rVV10 single point with density of states (72 atoms, 36 k-points, 288-point k-mesh for the density of states): 2.2 min on 16 vCPUs (AMD EPYC)."]}}